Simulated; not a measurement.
{"formula": "MnCu8Zn2", "space_group": "P-1", "property": "plasma frequency and Fermi velocity", "method": {"name": "r²SCAN", "program": "The DFT code and BoltzTraP2 26.3.1", "known_error": "In our tests on 28 metals, its plasma frequencies missed the measured ones by 13% in the median and were mostly too high, most of all in the magnets Fe and FeSn, at 1.7 and 2.6 times the measured."}, "notes": ["BoltzTraP2 interpolated the bands from 9410 irreducible k-points. The sums over the Fermi surface are at 300 K, without spin–orbit coupling. The plasma frequency is Drude's, unscreened. All electrons are taken to have one mean free path λ, which isn't calculated. Correlations that make electrons heavier are left out.", "These are the figures of the magnetic order that is given, and can change much with that order.", "The remaining notes are on the crystal's structure and ground state.", "r²SCAN can give a metal moments that are too large, or that the real one lacks, and can choose the wrong order."], "values": {"plasma_frequency_eV": 5.43, "rms_fermi_velocity_1e5_m_per_s": 7.1, "resistivity_times_mean_free_path_1e-16_ohm_m2": 12.6, "lowest_plasma_frequency_eV": 4.29, "highest_plasma_frequency_eV": 6.34, "resistivity_times_mean_free_path_along_best_axis_1e-16_ohm_m2": 9.7, "resistivity_times_mean_free_path_along_worst_axis_1e-16_ohm_m2": 19.2}, "structure": {"cell": {"a": 4.475, "b": 4.454, "c": 6.798, "alpha": 90.53, "beta": 96.47, "gamma": 98.94}, "sites": [["Mn", "1a", 0, 0, 0], ["Cu", "2i", 0.0957, 0.1784, 0.3673], ["Cu", "2i", 0.2782, 0.5444, 0.0931], ["Cu", "2i", 0.3659, 0.7295, 0.4538], ["Cu", "2i", 0.4537, 0.9137, 0.8148], ["Zn", "2i", 0.1819, 0.3766, 0.7241]], "relaxed_in": "r²SCAN", "starting_structure": "a calculated one from the Alexandria database"}, "ground_state": {"method": "r²SCAN", "program": "dft", "energy_above_hull_meV_per_atom": 19, "magnetic_order": "antiferromagnetic"}, "notes_on_the_results": {"notes": ["The plasma frequency is 6.34 eV at 7° from [1−10], 5.48 at 6° from [110] and 4.29 at 3° from c, with a root mean square of 5.43. On their own k-mesh, these sums have 0.27 states per eV and atom at the Fermi level.", "The resistivity times λ is 9.70 × 10⁻¹⁶ Ω m² at 10° from [1−10], 12.1 at 7° from [110] and 19.2 at 4° from c, with a harmonic mean of 12.6."]}, "run_times": {"this_property": ["r²SCAN single point with band energies, 78 runs (22 atoms, 352 k-points, spin-polarised): from 85 s (bands at 214 k-points) to 4.6 min (bands at 213 k-points) on 16 vCPUs, summing to 3.3 h.", "BoltzTraP2, band interpolation and Boltzmann transport, 3 runs (22 atoms, 24 bands): from 7 s (163 irreducible k-points) to 15 s (1,191 irreducible k-points) on 4 vCPUs (Intel Xeon), summing to 32 s.", "BoltzTraP2, band interpolation and Boltzmann transport, 2 runs (22 atoms, 24 bands): 37 s (3,362 irreducible k-points) and 4.3 min (9,410 irreducible k-points) on 32 vCPUs (AMD EPYC).", "Together these used 56 vCPU-hours."]}}